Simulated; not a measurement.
{"material": "Al₀.₃₇₅Ga₀.₆₂₅As/Hg₀.₂₅Zn₀.₆₂₅Mg₀.₁₂₅S₀.₅Se₀.₅ on GaAs(110)", "family": "junctions between semiconductors of different families", "design": {"substrate": "GaAs", "face": "110", "first": "Al0.375Ga0.625As", "second": "Hg0.25Zn0.625Mg0.125S0.5Se0.5"}, "junction": "Al₀.₃₇₅Ga₀.₆₂₅As/Hg₀.₂₅Zn₀.₆₂₅Mg₀.₁₂₅S₀.₅Se₀.₅ on GaAs(110)", "substrate": "GaAs", "face": "110", "method": "VASP. Each layer is strained to the substrate's lattice and relaxed in r²SCAN+rVV10. Its band edges are HSE06's, plus the shift that spin–orbit coupling gives the valence edge in r²SCAN. A superlattice of the two, relaxed in r²SCAN, lines them up. An alloy's conduction edge is the centre of its lowest unfolded valley. Its valence edge comes from the centre of its cell's three top levels, split again by the standard three-band formula, with its parents' calculated splitting under this strain and the cell's own strength of spin–orbit coupling.", "check_against_measurements": {"summary": "Against 14 measured junctions between families, the barrier for holes missed by 0.38 eV on average and by up to 0.75. Ten have germanium or its tin alloy as one side, six of them from one laboratory, and all ten steps came out too large in size. Only two join a III–V to a II–VI, and both came out about 0.2 eV too small. The other two, with silicon and copper chloride, came out 0.6 eV too small, and silicon-rich layers were left out of these rules after that was seen. Ten were measured on (001), where the offset depends on the interface's make-up, and all were calculated on (110). Barriers for electrons missed by 0.34 on average, their changes were no better than predicting none, and the gaps weren't scored.", "properties": {"barrier for holes": {"bar": "missed, with values 0.38 eV off on average against a bar of 0.34, though its error in a change is 0.17 where predicting no change has 0.49", "least_change_taken_as_resolved": "0.65 eV"}}, "failed": {"barrier for electrons": "an error in a change of 0.34 eV, against a bar of 0.17 and 0.33 for predicting no change"}}, "limits": "The atoms are at rest and the interfaces abrupt. Each layer is taken as coherent and uniform, whether or not it could be grown so. This method's gaps are mostly too small, by up to about 0.3 eV in cubic III–V compounds, 0.5 in cubic II–VI ones and 0.9 in ZnO, so it can close a narrow gap that is really open. Real interfaces between families mix and dope each other, which is left out. Against the centre of the top levels in cells of 256 atoms, in r²SCAN without spin–orbit coupling, an alloy's valence edge was mostly within 0.04 eV, but up to 0.12 too low in alloys of very unlike anions, whose highest, partly localised level lay up to 0.18 above it. The small cell also mixes the valleys, so the conduction edge can lie 0.3 eV above the cell's lowest level, and is then uncertain by about 0.1.", "definition": "A barrier is the step in energy that a carrier meets in passing from the first layer into the second, as the mean of the superlattice's two interfaces. For electrons it is the second layer's conduction edge less the first's, and for holes the first layer's valence edge less the second's.", "barriers_eV": {"HSE06": {"electrons": -0.766, "holes": 0.837}, "HSE06 with spin–orbit coupling": {"electrons": -0.766, "holes": 0.877}}, "alignment_as_calculated": "of type II, with electrons in the second layer and holes in the first, whose edges lie 1.05 eV apart", "first_layer": {"material": "Al0.375Ga0.625As", "cell": "one special quasirandom structure of 32 atoms", "unstrained_a_by_Vegards_law_A": 5.656, "mean_strain_in_plane_percent": -0.09, "strain_along_growth_axis_percent": 0.09, "mean_tensile_stress_in_plane_GPa": -0.2, "mean_bond_lengths_A": {"Al–As": 2.448, "Ga–As": 2.449}, "band_gap_eV": {"HSE06": 1.913, "HSE06 with spin–orbit coupling": 1.811}, "HSE06_valleys_above_conduction_edge_eV": {"Γ": [0.0], "X": [0.14, 0.14, 0.12], "Δ": [0.18, 0.18, 0.16], "L": [0.21, 0.21, 0.2, 0.2]}, "splitting_of_top_two_valence_bands_from_its_parents_under_this_strain_eV": 0.007, "small_cells_own_highest_level_above_the_valence_edge_eV": -0.001, "structure_before_relaxing": {"cell_A": [[7.992, 0.0, 0.0], [0.0, 11.302, 0.0], [0.0, 0.0, 8.003]], "symbols": ["Al", "As", "Al", "As", "Ga", "As", "Al", "As", "Al", "As", "Ga", "As", "Al", "As", "Ga", "As", "Ga", "As", "Ga", "As", "Ga", "As", "Ga", "As", "Al", "As", "Ga", "As", "Ga", "As", "Ga", "As"], "positions_A": [[0.0, 0.0, 1.0], [0.0, 1.413, 3.001], [1.998, 2.826, 3.001], [1.998, 4.238, 1.0], [0.0, 0.0, 5.002], [0.0, 1.413, 7.003], [1.998, 2.826, 7.003], [1.998, 4.238, 5.002], [0.0, 5.651, 1.0], [0.0, 7.064, 3.001], [1.998, 8.476, 3.001], [1.998, 9.889, 1.0], [0.0, 5.651, 5.002], [0.0, 7.064, 7.003], [1.998, 8.476, 7.003], [1.998, 9.889, 5.002], [3.996, 0.0, 1.0], [3.996, 1.413, 3.001], [5.994, 2.826, 3.001], [5.994, 4.238, 1.0], [3.996, 0.0, 5.002], [3.996, 1.413, 7.003], [5.994, 2.826, 7.003], [5.994, 4.238, 5.002], [3.996, 5.651, 1.0], [3.996, 7.064, 3.001], [5.994, 8.476, 3.001], [5.994, 9.889, 1.0], [3.996, 5.651, 5.002], [3.996, 7.064, 7.003], [5.994, 8.476, 7.003], [5.994, 9.889, 5.002]]}, "structure_after_relaxing": {"cell_A": [[7.992, 0.0, 0.0], [0.0, 11.302, 0.0], [0.0, 0.0, 8.006]], "symbols": ["Al", "As", "Al", "As", "Ga", "As", "Al", "As", "Al", "As", "Ga", "As", "Al", "As", "Ga", "As", "Ga", "As", "Ga", "As", "Ga", "As", "Ga", "As", "Al", "As", "Ga", "As", "Ga", "As", "Ga", "As"], "positions_A": [[-0.004, -0.001, 1.001], [0.002, 1.411, 3.002], [1.998, 2.828, 3.004], [1.997, 4.237, 1.001], [-0.003, -0.001, 5.004], [0.002, 1.411, 7.006], [1.998, 2.828, 7.004], [1.998, 4.239, 5.004], [0.001, 5.654, 1.001], [-0.001, 7.064, 3.002], [2.0, 8.479, 3.004], [1.997, 9.89, 1.001], [0.002, 5.657, 5.004], [-0.001, 7.064, 7.006], [2.0, 8.479, 7.004], [1.999, 9.891, 5.004], [3.999, -0.004, 1.001], [3.993, 1.41, 3.002], [5.992, 2.821, 3.004], [5.994, 4.239, 1.001], [3.999, -0.002, 5.004], [3.993, 1.41, 7.005], [5.992, 2.821, 7.004], [5.996, 4.24, 5.004], [3.995, 5.65, 1.001], [3.997, 7.062, 3.001], [5.992, 8.479, 3.004], [5.994, 9.887, 1.001], [3.997, 5.654, 5.004], [3.997, 7.062, 7.006], [5.992, 8.479, 7.004], [5.994, 9.888, 5.004]]}}, "second_layer": {"material": "Hg0.25Zn0.625Mg0.125S0.5Se0.5", "cell": "one special quasirandom structure of 32 atoms", "unstrained_a_by_Vegards_law_A": 5.676, "mean_strain_in_plane_percent": -0.44, "strain_along_growth_axis_percent": -0.2, "mean_tensile_stress_in_plane_GPa": -0.7, "mean_bond_lengths_A": {"Hg–S": 2.546, "Hg–Se": 2.629, "Mg–S": 2.446, "Mg–Se": 2.548, "Zn–S": 2.341, "Zn–Se": 2.444}, "band_gap_eV": {"HSE06": 1.985, "HSE06 with spin–orbit coupling": 1.923}, "HSE06_valleys_above_conduction_edge_eV": {"Γ": [0.0], "L": [1.42, 1.47, 1.42, 1.54], "X": [1.91, 1.84, 1.78], "Δ": [2.02, 1.97, 1.88]}, "splitting_of_top_two_valence_bands_from_its_parents_under_this_strain_eV": 0.026, "small_cells_own_highest_level_above_the_valence_edge_eV": 0.046, "structure_before_relaxing": {"cell_A": [[7.992, 0.0, 0.0], [0.0, 11.302, 0.0], [0.0, 0.0, 8.048]], "symbols": ["Hg", "S", "Hg", "Se", "Zn", "S", "Mg", "Se", "Mg", "Se", "Hg", "S", "Zn", "S", "Hg", "Se", "Zn", "Se", "Zn", "S", "Zn", "S", "Zn", "Se", "Zn", "Se", "Zn", "S", "Zn", "Se", "Zn", "S"], "positions_A": [[0.0, 0.0, 1.006], [0.0, 1.413, 3.018], [1.998, 2.826, 3.018], [1.998, 4.238, 1.006], [0.0, 0.0, 5.03], [0.0, 1.413, 7.042], [1.998, 2.826, 7.042], [1.998, 4.238, 5.03], [0.0, 5.651, 1.006], [0.0, 7.064, 3.018], [1.998, 8.476, 3.018], [1.998, 9.889, 1.006], [0.0, 5.651, 5.03], [0.0, 7.064, 7.042], [1.998, 8.476, 7.042], [1.998, 9.889, 5.03], [3.996, 0.0, 1.006], [3.996, 1.413, 3.018], [5.994, 2.826, 3.018], [5.994, 4.238, 1.006], [3.996, 0.0, 5.03], [3.996, 1.413, 7.042], [5.994, 2.826, 7.042], [5.994, 4.238, 5.03], [3.996, 5.651, 1.006], [3.996, 7.064, 3.018], [5.994, 8.476, 3.018], [5.994, 9.889, 1.006], [3.996, 5.651, 5.03], [3.996, 7.064, 7.042], [5.994, 8.476, 7.042], [5.994, 9.889, 5.03]]}, "structure_after_relaxing": {"cell_A": [[7.992, 0.0, 0.0], [0.0, 11.302, 0.0], [0.0, 0.0, 8.011]], "symbols": ["Hg", "S", "Hg", "Se", "Zn", "S", "Mg", "Se", "Mg", "Se", "Hg", "S", "Zn", "S", "Hg", "Se", "Zn", "Se", "Zn", "S", "Zn", "S", "Zn", "Se", "Zn", "Se", "Zn", "S", "Zn", "Se", "Zn", "S"], "positions_A": [[-0.078, 0.029, 0.99], [-0.157, 1.421, 3.113], [1.994, 2.796, 3.063], [2.05, 4.294, 0.894], [-0.186, 0.089, 5.015], [-0.1, 1.471, 6.893], [2.052, 2.636, 6.98], [1.966, 4.402, 5.138], [-0.114, 5.626, 0.917], [-0.141, 7.056, 3.034], [2.036, 8.524, 2.993], [2.111, 10.054, 0.963], [-0.096, 5.719, 5.071], [-0.171, 7.074, 6.967], [1.97, 8.43, 7.005], [1.961, 10.187, 5.033], [4.083, -0.053, 0.925], [4.151, 1.287, 2.988], [6.019, 2.843, 2.959], [5.971, 4.095, 0.982], [4.134, 0.012, 5.081], [4.125, 1.326, 7.024], [5.966, 2.771, 7.053], [5.986, 4.175, 5.024], [4.134, 5.543, 0.997], [4.147, 6.973, 2.989], [5.971, 8.601, 3.042], [5.893, 9.773, 0.987], [4.046, 5.64, 5.012], [4.156, 6.992, 7.027], [6.027, 8.552, 6.987], [5.994, 9.889, 5.034]]}}, "superlattice_before_relaxing": {"cell_A": [[7.992, 0.0, 0.0], [0.0, 11.302, 0.0], [0.0, 0.0, 32.035]], "symbols": ["Al", "As", "Al", "As", "Ga", "As", "Al", "As", "Al", "As", "Ga", "As", "Al", "As", "Ga", "As", "Ga", "As", "Ga", "As", "Ga", "As", "Ga", "As", "Al", "As", "Ga", "As", "Ga", "As", "Ga", "As", "Al", "As", "Al", "As", "Ga", "As", "Al", "As", "Al", "As", "Ga", "As", "Al", "As", "Ga", "As", "Ga", "As", "Ga", "As", "Ga", "As", "Ga", "As", "Al", "As", "Ga", "As", "Ga", "As", "Ga", "As", "Hg", "S", "Hg", "Se", "Zn", "S", "Mg", "Se", "Mg", "Se", "Hg", "S", "Zn", "S", "Hg", "Se", "Zn", "Se", "Zn", "S", "Zn", "S", "Zn", "Se", "Zn", "Se", "Zn", "S", "Zn", "Se", "Zn", "S", "Hg", "S", "Hg", "Se", "Zn", "S", "Mg", "Se", "Mg", "Se", "Hg", "S", "Zn", "S", "Hg", "Se", "Zn", "Se", "Zn", "S", "Zn", "S", "Zn", "Se", "Zn", "Se", "Zn", "S", "Zn", "Se", "Zn", "S"], "positions_A": [[7.988, 11.301, 1.001], [0.002, 1.411, 3.002], [1.998, 2.828, 3.004], [1.997, 4.237, 1.001], [7.989, 11.301, 5.004], [0.002, 1.411, 7.006], [1.998, 2.828, 7.004], [1.998, 4.239, 5.004], [0.001, 5.654, 1.001], [7.991, 7.064, 3.002], [2.0, 8.479, 3.004], [1.997, 9.89, 1.001], [0.002, 5.657, 5.004], [7.991, 7.064, 7.006], [2.0, 8.479, 7.004], [1.999, 9.891, 5.004], [3.999, 11.298, 1.001], [3.993, 1.41, 3.002], [5.992, 2.821, 3.004], [5.994, 4.239, 1.001], [3.999, 11.3, 5.004], [3.993, 1.41, 7.005], [5.992, 2.821, 7.004], [5.996, 4.24, 5.004], [3.995, 5.65, 1.001], [3.997, 7.062, 3.001], [5.992, 8.479, 3.004], [5.994, 9.887, 1.001], [3.997, 5.654, 5.004], [3.997, 7.062, 7.006], [5.992, 8.479, 7.004], [5.994, 9.888, 5.004], [7.988, 11.301, 9.007], [0.002, 1.411, 11.008], [1.998, 2.828, 11.01], [1.997, 4.237, 9.007], [7.989, 11.301, 13.01], [0.002, 1.411, 15.012], [1.998, 2.828, 15.01], [1.998, 4.239, 13.01], [0.001, 5.654, 9.007], [7.991, 7.064, 11.008], [2.0, 8.479, 11.01], [1.997, 9.89, 9.007], [0.002, 5.657, 13.01], [7.991, 7.064, 15.012], [2.0, 8.479, 15.01], [1.999, 9.891, 13.01], [3.999, 11.298, 9.007], [3.993, 1.41, 11.008], [5.992, 2.821, 11.01], [5.994, 4.239, 9.007], [3.999, 11.3, 13.01], [3.993, 1.41, 15.012], [5.992, 2.821, 15.01], [5.996, 4.24, 13.01], [3.995, 5.65, 9.007], [3.997, 7.062, 11.007], [5.992, 8.479, 11.01], [5.994, 9.887, 9.007], [3.997, 5.654, 13.01], [3.997, 7.062, 15.012], [5.992, 8.479, 15.01], [5.994, 9.888, 13.01], [7.913, 0.029, 17.002], [7.834, 1.421, 19.125], [1.994, 2.796, 19.075], [2.05, 4.294, 16.907], [7.806, 0.089, 21.028], [7.891, 1.471, 22.905], [2.052, 2.636, 22.992], [1.966, 4.402, 21.151], [7.878, 5.626, 16.929], [7.851, 7.056, 19.046], [2.036, 8.524, 19.005], [2.111, 10.054, 16.975], [7.896, 5.719, 21.084], [7.821, 7.074, 22.98], [1.97, 8.43, 23.017], [1.961, 10.187, 21.045], [4.083, 11.249, 16.937], [4.151, 1.287, 19.0], [6.019, 2.843, 18.971], [5.971, 4.095, 16.994], [4.134, 0.012, 21.093], [4.125, 1.326, 23.036], [5.966, 2.771, 23.066], [5.986, 4.175, 21.037], [4.134, 5.543, 17.009], [4.147, 6.973, 19.001], [5.971, 8.601, 19.054], [5.893, 9.773, 16.999], [4.046, 5.64, 21.024], [4.156, 6.992, 23.039], [6.027, 8.552, 22.999], [5.994, 9.889, 21.046], [7.913, 0.029, 25.014], [7.834, 1.421, 27.136], [1.994, 2.796, 27.087], [2.05, 4.294, 24.918], [7.806, 0.089, 29.039], [7.891, 1.471, 30.917], [2.052, 2.636, 31.003], [1.966, 4.402, 29.162], [7.878, 5.626, 24.94], [7.851, 7.056, 27.057], [2.036, 8.524, 27.017], [2.111, 10.054, 24.986], [7.896, 5.719, 29.095], [7.821, 7.074, 30.991], [1.97, 8.43, 31.029], [1.961, 10.187, 29.056], [4.083, 11.249, 24.948], [4.151, 1.287, 27.012], [6.019, 2.843, 26.982], [5.971, 4.095, 25.005], [4.134, 0.012, 29.105], [4.125, 1.326, 31.048], [5.966, 2.771, 31.077], [5.986, 4.175, 29.048], [4.134, 5.543, 25.02], [4.147, 6.973, 27.013], [5.971, 8.601, 27.065], [5.893, 9.773, 25.011], [4.046, 5.64, 29.035], [4.156, 6.992, 31.051], [6.027, 8.552, 31.01], [5.994, 9.889, 29.057]]}, "superlattice_after_relaxing": {"cell_A": [[7.992, 0.0, 0.0], [0.0, 11.302, 0.0], [0.0, 0.0, 32.035]], "symbols": ["Al", "As", "Al", "As", "Ga", "As", "Al", "As", "Al", "As", "Ga", "As", "Al", "As", "Ga", "As", "Ga", "As", "Ga", "As", "Ga", "As", "Ga", "As", "Al", "As", "Ga", "As", "Ga", "As", "Ga", "As", "Al", "As", "Al", "As", "Ga", "As", "Al", "As", "Al", "As", "Ga", "As", "Al", "As", "Ga", "As", "Ga", "As", "Ga", "As", "Ga", "As", "Ga", "As", "Al", "As", "Ga", "As", "Ga", "As", "Ga", "As", "Hg", "S", "Hg", "Se", "Zn", "S", "Mg", "Se", "Mg", "Se", "Hg", "S", "Zn", "S", "Hg", "Se", "Zn", "Se", "Zn", "S", "Zn", "S", "Zn", "Se", "Zn", "Se", "Zn", "S", "Zn", "Se", "Zn", "S", "Hg", "S", "Hg", "Se", "Zn", "S", "Mg", "Se", "Mg", "Se", "Hg", "S", "Zn", "S", "Hg", "Se", "Zn", "Se", "Zn", "S", "Zn", "S", "Zn", "Se", "Zn", "Se", "Zn", "S", "Zn", "Se", "Zn", "S"], "positions_A": [[7.922, 11.422, 1.002], [-0.009, 1.551, 2.983], [1.988, 2.98, 2.99], [1.979, 4.327, 0.98], [7.989, 11.415, 4.97], [0.001, 1.532, 6.968], [1.999, 2.948, 6.994], [1.998, 4.36, 5.005], [-0.027, 5.702, 0.957], [7.985, 7.166, 2.939], [1.994, 8.582, 3.058], [1.977, 10.119, 1.171], [0.007, 5.783, 4.968], [7.991, 7.184, 6.978], [2.0, 8.597, 7.029], [1.998, 10.002, 5.038], [4.06, 11.363, 1.041], [3.997, 1.555, 2.982], [5.994, 2.964, 3.029], [5.991, 4.271, 0.98], [3.996, 11.417, 4.975], [3.994, 1.528, 6.981], [5.99, 2.943, 6.997], [5.994, 4.379, 5.015], [3.999, 5.664, 1.009], [3.998, 7.173, 2.953], [5.994, 8.59, 2.989], [6.012, 9.929, 0.947], [3.992, 5.785, 4.976], [3.997, 7.183, 6.987], [5.991, 8.6, 6.994], [5.992, 10.003, 4.987], [7.985, 11.425, 8.965], [0.008, 1.529, 10.959], [2.001, 2.952, 10.991], [1.998, 4.359, 8.991], [7.995, 11.4, 12.942], [0.012, 1.608, 14.854], [2.069, 2.901, 14.937], [2.01, 4.368, 12.987], [-0.0, 5.773, 8.979], [7.994, 7.172, 10.985], [1.998, 8.596, 11.0], [1.995, 10.019, 9.011], [0.013, 5.803, 13.015], [8.005, 7.163, 15.03], [2.03, 8.519, 14.955], [2.015, 10.0, 13.002], [4.004, 11.417, 8.985], [3.997, 1.535, 10.984], [5.998, 2.941, 11.013], [5.997, 4.355, 9.005], [4.004, 11.429, 12.982], [4.004, 1.431, 15.039], [5.941, 2.88, 14.941], [5.996, 4.382, 13.01], [4.0, 5.765, 8.983], [4.0, 7.188, 10.974], [6.0, 8.595, 11.018], [5.998, 10.004, 9.005], [4.001, 5.792, 12.975], [4.022, 7.104, 15.022], [5.999, 8.513, 14.988], [5.991, 10.006, 13.032], [7.914, 0.057, 16.831], [7.81, 1.256, 19.128], [1.972, 2.589, 19.077], [2.067, 4.224, 16.942], [7.808, -0.036, 21.058], [7.894, 1.338, 22.941], [2.032, 2.539, 22.994], [1.957, 4.261, 21.118], [7.883, 5.56, 17.021], [7.839, 6.952, 19.134], [2.024, 8.408, 18.935], [2.094, 9.87, 16.852], [7.888, 5.585, 21.144], [7.822, 6.942, 23.032], [1.971, 8.308, 22.977], [1.961, 10.053, 21.005], [4.044, 11.166, 16.904], [4.145, 1.139, 19.022], [6.013, 2.704, 18.963], [5.944, 4.066, 17.011], [4.131, -0.11, 21.136], [4.102, 1.217, 23.063], [5.966, 2.639, 23.071], [5.981, 4.039, 21.037], [4.131, 5.603, 16.917], [4.142, 6.867, 19.025], [5.961, 8.496, 19.075], [5.897, 9.713, 17.044], [4.04, 5.502, 21.028], [4.151, 6.857, 23.043], [6.025, 8.418, 23.019], [5.99, 9.769, 21.08], [7.936, -0.102, 25.063], [7.842, 1.295, 27.19], [2.009, 2.656, 27.076], [2.04, 4.178, 24.927], [7.844, -0.06, 29.082], [7.895, 1.301, 31.053], [2.005, 2.632, 31.09], [1.973, 4.265, 29.156], [7.874, 5.514, 24.998], [7.852, 6.934, 27.113], [2.051, 8.38, 27.017], [2.118, 9.907, 24.981], [7.908, 5.578, 29.141], [7.859, 6.942, 31.046], [1.935, 8.531, 31.256], [1.979, 10.041, 29.054], [4.08, 11.124, 24.963], [4.161, 1.154, 27.031], [6.024, 2.712, 26.977], [5.978, 3.971, 25.009], [4.134, -0.116, 29.137], [4.085, 1.293, 31.042], [5.971, 2.738, 31.143], [6.007, 4.035, 29.044], [4.134, 5.413, 25.025], [4.161, 6.833, 27.025], [5.972, 8.48, 27.061], [5.897, 9.654, 25.018], [4.062, 5.491, 29.049], [4.102, 6.968, 30.997], [6.053, 8.482, 31.036], [6.007, 9.772, 29.044]]}, "run_times": ["r²SCAN+rVV10 relaxation of a strained layer in VASP, 2 runs (32 atoms): 608 to 4,572 s each on 16 vCPUs (AMD EPYC, Intel Xeon).", "r²SCAN and HSE06 levels of a strained layer in VASP, 2 runs (32 atoms): 1,344 to 1,842 s each on 16 vCPUs (AMD EPYC).", "r²SCAN levels of a strained layer, without and with spin–orbit coupling, in VASP, 2 runs (32 atoms): 402 to 585 s each on 16 vCPUs (AMD EPYC).", "r²SCAN relaxation of the superlattice in VASP (128 atoms): 3,899 s on 60 vCPUs (AMD EPYC)."]}